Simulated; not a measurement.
{"formula": "Ba2In3Ga", "space_group": "Cm", "property": "Bader charges", "method": {"name": "r²SCAN, with Bader's analysis of the density", "program": "our DFT code", "known_error": "In our tests on over 100 crystals, our DFT code's and VASP's mean charges of an element differed by 0.01 e in the median, and by about 0.3 e at most, in perchlorates, where our DFT code's match a calculation with all the electrons."}, "notes": ["A Bader charge is not an oxidation state: in a salt it's usually smaller, and in an alloy it also counts how the atoms share the space.", "Our own script averages the atoms' charges, and gives any maximum of the density on a bond between two like atoms of a non-metal or metalloid to those atoms.", "Electrons between the atoms, as in an electride, count as an atom's unless the density has a maximum there."], "values": {"mean_charges_e": {"Ba": 1.16, "In": -0.56, "Ga": -0.63}, "mean_basin_volumes_Å3": {"Ba": 29.7, "In": 32.6, "Ga": 28.6}}, "structure": {"cell": {"a": 11.943, "b": 5.184, "c": 8.413, "beta": 134.51}, "sites": [["Ba", "2a", 0, 0, 0], ["Ba", "2a", 0.4983, 0, 0.3987], ["In", "2a", 0.1876, 0, 0.7876], ["In", "2a", 0.6755, 0, 0.964], ["In", "2a", 0.8205, 0, 0.4374], ["Ga", "2a", 0.3249, 0, 0.6135]], "relaxed_in": "r²SCAN", "starting_structure": "a calculated one from the Alexandria database"}, "ground_state": {"method": "r²SCAN", "program": "our DFT code", "energy_above_hull_meV_per_atom": 22, "magnetic_order": "none"}, "run_times": {"this_property": ["Our DFT code, r²SCAN single point with Bader charges (6 atoms, 500 k-points): 31 s on 4 vCPUs (AMD EPYC)."]}}